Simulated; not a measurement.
{"material": "amorphous Ta₅₈Bi₃₄Ti₈ oxide", "nominal_atomic_percent": {"Bi": 10.9, "O": 67.95, "Ta": 18.59, "Ti": 2.56}, "how_its_cells_were_made": "The learned potential PET-MAD-S 1.6 cooled 6 melts of about 102 atoms (starting temperature 4300 to 4500 K) at 95 to 99 K/ps, with its pressure corrected to DFT's, to 45% of their starting temperature, and then to 300 K in a few ps. VASP, in r²SCAN+rVV10 without spin, then relaxed each glass's atoms and volume at 0 K. Springs kept the hot anions from pairing. So fast a quench leaves more disorder than a real glass has, and the composition may really crystallise or unmix.", "cell": "Number 4 of 6. One cell's values scatter about the glass's.", "atoms_in_the_cell": {"Bi": 11, "O": 68, "Ta": 19, "Ti": 2}, "structure": {"method": "A learned potential's quench, last relaxed in r²SCAN+rVV10 by our DFT code.", "cubic_cell_side_angstrom": 11.325, "positions_angstrom": {"Bi": [[6.08, 6.77, 0.8], [6.23, 11.14, 5.38], [6.64, 3.35, 2.47], [10.0, 6.26, 7.61], [3.34, 6.19, 6.93], [2.42, 0.3, 6.53], [6.11, 2.19, 7.9], [8.77, 8.76, 4.25], [4.27, 8.49, 4.29], [8.59, 9.2, 8.02], [2.72, 5.58, 10.82]], "O": [[0.55, 5.85, 4.01], [3.26, 10.51, 4.2], [8.1, 2.23, 4.28], [9.35, 5.07, 3.44], [2.16, 7.1, 8.68], [9.5, 5.87, 0.73], [8.28, 1.91, 1.82], [9.54, 11.09, 8.02], [1.58, 9.89, 7.41], [2.31, 7.41, 3.15], [1.69, 3.61, 2.99], [4.68, 5.64, 10.01], [7.0, 4.42, 4.65], [3.11, 7.62, 11.32], [5.62, 4.93, 7.24], [0.44, 5.14, 7.22], [10.84, 8.26, 8.73], [9.75, 5.29, 9.47], [3.79, 9.65, 9.35], [5.11, 0.14, 2.04], [0.53, 1.23, 6.97], [1.46, 9.56, 10.49], [0.79, 1.0, 10.12], [5.02, 6.7, 5.46], [8.66, 5.0, 6.29], [4.48, 2.0, 5.39], [4.85, 7.51, 8.02], [6.71, 9.35, 9.04], [3.35, 2.85, 11.14], [7.28, 6.67, 10.35], [2.14, 3.2, 6.16], [0.91, 5.6, 1.44], [2.15, 1.15, 1.76], [3.63, 5.39, 1.49], [7.35, 8.29, 1.75], [8.89, 3.11, 10.87], [11.09, 0.45, 2.59], [2.16, 7.64, 5.77], [5.94, 2.21, 0.61], [6.07, 9.59, 3.72], [0.07, 2.85, 0.59], [7.56, 7.15, 4.67], [1.84, 1.35, 4.21], [7.77, 9.72, 6.07], [3.5, 0.29, 11.06], [4.16, 2.64, 2.74], [8.0, 1.87, 6.93], [9.54, 0.71, 10.77], [7.08, 4.89, 1.08], [5.08, 9.25, 0.71], [9.74, 0.42, 5.14], [5.69, 0.03, 7.51], [8.13, 10.86, 2.95], [0.73, 9.62, 4.02], [10.38, 3.08, 5.99], [3.33, 1.2, 8.34], [7.12, 4.33, 9.32], [10.59, 7.75, 2.8], [7.34, 10.98, 0.43], [4.8, 9.53, 6.14], [10.4, 2.51, 8.5], [6.95, 1.37, 9.59], [1.67, 3.27, 8.99], [7.38, 6.82, 7.53], [10.4, 2.74, 3.37], [3.38, 4.81, 4.36], [10.46, 7.9, 5.56], [2.45, 9.86, 1.7]], "Ta": [[4.2, 1.54, 1.17], [6.51, 10.0, 1.8], [3.24, 9.46, 0.0], [6.76, 5.92, 5.82], [9.03, 3.83, 4.82], [2.5, 1.67, 9.91], [5.14, 9.43, 8.11], [3.15, 2.86, 4.49], [2.35, 5.55, 2.86], [0.6, 2.28, 2.25], [0.68, 3.29, 7.36], [1.81, 10.9, 3.13], [1.27, 8.74, 8.82], [0.72, 7.73, 4.52], [10.54, 6.0, 2.23], [7.78, 1.42, 11.22], [9.3, 0.97, 3.32], [6.18, 5.88, 8.86], [9.79, 1.21, 6.92]], "Ti": [[10.56, 2.07, 10.33], [8.5, 4.94, 10.65]]}}, "density": {"method": "The volume that VASP's r²SCAN+rVV10 gave after the learned potential's quench.", "known_error": "It was 4% from the measured density (root mean square) in 45 oxide glasses and dense films.", "g_per_cm3": 7.91}, "thermal_conductivity": {"method": "Calculated by the harmonic theory of Allen and Feldman, in r²SCAN+rVV10 without spin, by our plane-wave PAW DFT code. That relaxed the cell's atoms again at its volume, to 0.003 eV/Å, and found its force constants by perturbation theory, at 500 eV and Γ. They were interpolated to 4×4×4 wavevectors, with the long-ranged forces of the Born charges. A mode's diffusivity sums its couplings to the others by the heat flux, and we gave that sum's delta function a Gaussian's standard deviation of 0.99 meV, which is four spacings of the lower half of the modes. The modes have Bose–Einstein statistics, and the structure is frozen at every temperature. Anharmonicity, the long free paths of sound waves, any electrons' heat and a film's interfaces are left out.", "known_error": "It usually reads low, and it failed its check on films. For about 55 bulk oxide glasses at room temperature, it gave a median 0.8 of the measured value, and 0.65 to 1.1 for eight in ten. About a quarter of those were measured as diffusivities, which we multiplied by our own heat capacities. For 19 oxide and nitride films the median was 0.8 too, but that range was 0.5 to 1.6, and it predicted the changes between one laboratory's films no better than assuming none. In–Zn and In–Ga–Zn oxides read 0.45 to 0.75, and no oxide of Hf or Zr could be checked. Other temperatures are nearly unchecked, and the cold values can be much lower still, as Si₃N₄'s was at 100 K.", "at_300_k_w_per_m_k": 0.618, "along_x_y_and_z_at_300_k_w_per_m_k": [0.604, 0.585, 0.665], "by_temperature_w_per_m_k": {"100 K": 0.317, "150 K": 0.43, "200 K": 0.513, "250 K": 0.574, "300 K": 0.618, "400 K": 0.675, "500 K": 0.707, "600 K": 0.727}}, "dielectric_response": {"method": "Perturbation theory in r²SCAN+rVV10 by our DFT code, on a shifted 2×2×2 mesh, with the ions' part from the harmonic modes at Γ. One soft mode can dominate that part in a cell.", "known_error": "These weren't themselves checked against measurements. In 356 oxide cells both constants were a median 2% above those of a method in VASP, whose static constant erred by about 25% against measured oxides. That one was 1.6 to 1.8 times too high for five of nine films with much La or Zr, and only 0.4 to 0.6 of the four highest measured constants, those of Nb₂O₅, SrTa₂O₆, LaLuO₃ and a bismuth borate.", "electronic_dielectric_constant": 4.7, "static_dielectric_constant": 26.6, "mean_born_charges_e": {"Bi": 4.44, "O": -2.59, "Ta": 6.15, "Ti": 5.3}}, "run_times": ["r²SCAN+rVV10 relaxation, perturbation theory with a field and Allen–Feldman sums in our DFT code (100 atoms): 640 s on 16 vCPUs (AMD EPYC)."]}